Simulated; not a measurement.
{"formula": "NaLiMgF4", "space_group": "Imma", "property": "relaxed structure and formation energy", "method": {"name": "r²SCAN", "program": "dft", "known_error": "On oxides and halides in our tests, it missed measured formation enthalpies by 0.07 eV per atom and volumes by 1% on average. Its competing phases and elements may have used any of our builds. Put on one zero, their energies agreed within 0.13 meV per atom in nine of ten, but about one magnetic run in fifty ended in another state."}, "notes": ["A learned potential took the relaxation's first steps, and DFT finished it. No distortion of lower symmetry was looked for, except any that an order of spins or orbitals brings, so the crystal may be unstable against one.", "The hull is built from a list of measured and predicted phases of these elements, in the same method. Most of those were relaxed by a learned potential and then loosely by DFT, which in a few left the potential's cell as it was.", "A label such as F1 counts that element's sites, in the structure's order.", "The formation energy is relative to bcc Na, bcc Li, hcp Mg and F₂ molecules.", "Our list of phases has no other structure of this formula, so none was compared.", "The gap of a halide in r²SCAN is typically 25 to 35% too narrow, by our tests."], "structure": {"cell": {"a": 6.07, "b": 6.112, "c": 8.842}, "sites": [["Na", "4e", 0, 0.25, 0.636], ["Li", "4c", 0.25, 0.25, 0.25], ["Mg", "4a", 0, 0, 0], ["F", "8h", 0, 0.0308, 0.221], ["F", "8i", 0.2143, 0.25, 0.0057]], "relaxed_in": "r²SCAN", "before_relaxation": {"source": "a calculated one from the Alexandria database", "space_group": "Imma", "cell": {"a": 6.187, "b": 6.189, "c": 9.009}, "sites": [["Na", "4e", 0, 0.25, 0.6355], ["Li", "4c", 0.25, 0.25, 0.25], ["Mg", "4a", 0, 0, 0], ["F", "8h", 0, 0.0306, 0.2204], ["F", "8i", 0.2138, 0.25, 0.0048]]}}, "values": {"formation_energy_eV_per_atom": -3.353, "energy_above_hull_meV_per_atom": 62, "cohesive_energy_eV_per_atom": 4.48, "band_gap_eV": 7.4, "gap_is_direct": false, "least_direct_gap_eV": 7.48, "density_g_per_cm3": 2.64, "volume_Å3_per_atom": 11.72, "magnetic_order": "none", "dimensions_of_bonding": 3, "is_polar": false, "nearest_neighbours_Å": {"Mg–F": 1.96, "Li–F": 2.04, "Na–F": 2.13}, "neighbours": {"Na": "4 F (2 at 2.13 and 2 at 2.14 Å) [NaF₄ tetrahedron]", "Li": "6 F (4 at 2.04 and 2 at 2.17 Å) [LiF₆ octahedron, angles 79 to 101°]", "Mg": "6 F (2 at 1.96 and 4 at 2.01 Å) [MgF₆ octahedron, angles 81 to 99°]", "F1": "1 Mg at 1.96 Å, 2 Li at 2.04 Å and 1 Na at 2.13 Å", "F2": "2 Mg at 2.01 Å, 1 Na at 2.14 Å and 1 Li at 2.17 Å"}, "shortest_distances_of_other_pairs_Å": {"Li–Li": 3.04, "Mg–Mg": 3.06, "Li–Mg": 3.09, "Na–Li": 3.56, "Na–Mg": 3.56, "Na–Na": 3.64}, "lowest_mixture_of_other_formulas": [{"formula": "NaMgF3", "space_group": "Pnma", "share_of_atoms": 0.714, "formation_energy_eV_per_atom": -3.513, "structure_is_from": "the Materials Project"}, {"formula": "LiF", "space_group": "Fm-3m", "share_of_atoms": 0.286, "formation_energy_eV_per_atom": -3.171, "structure_is_from": "the Materials Project"}], "energy_above_that_mixture_meV_per_atom": 62}, "notes_on_the_results": {"notes": ["Through its 4 F, Na shares corners with 6 Li and 6 Mg. Through its 6 F, Li shares edges with 2 Li and 4 Mg, and corners with 6 Na. Through its 6 F, Mg shares edges with 4 Li and 2 Mg, and corners with 6 Na.", "No moments survive from a start with parallel spins.", "The band gap is indirect, from the zone-boundary point k = (0, 0, 1) to Γ. The least direct gap lies at Γ. Here k is in the reciprocal axes of the conventional cell."]}, "run_times": {"relaxation_and_ground_state": ["The learned potential PET-MAD, first guess at the structure, which DFT may not use (14 atoms): 14 s on 4 vCPUs (AMD EPYC).", "r²SCAN single point, 2 runs (14 atoms): 10 s (72 k-points, spin-polarised) and 11 s (6×6×6 k-mesh) on 4 vCPUs (Intel Xeon).", "r²SCAN relaxation (14 atoms, 72 k-points, 4 steps): 19 s on 4 vCPUs (Intel Xeon).", "r²SCAN single point with band energies, 2 runs (14 atoms, 72 k-points): 6 s (bands at 8 k-points) and 11 s (bands at 76 k-points) on 4 vCPUs (Intel Xeon).", "Together these used 4.7 vCPU-minutes."]}}